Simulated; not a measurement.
{"formula": "CdO", "space_group": "Fm-3m", "property": "the electronic and static permittivities, Born charges and optical vibrations at Γ", "method": {"name": "the dielectric response, starting from the crystal as relaxed in HSE06+D3", "program": "our DFT code", "run_in": "HSE06+D3", "as_run": ["Our DFT code calculated the response to a field and the vibrations at Γ by perturbation theory in HSE06+D3, for the relaxed crystal."], "by_quantity": ["birefringence: HSE06+D3, of the electrons alone, at long wavelengths; in size", "refractive index: HSE06+D3, of the electrons alone, at long wavelengths"], "in_general": "Perturbation theory gives the electronic permittivity and, except in most magnets, the Born charges. Where it can't take the ground state's functional, another stands in. Harmonic vibrations give the ions' part. Against measurements, r²SCAN's electronic permittivity was typically 5% off (HSE06's 2%), at worst 31% high or 66% low, and the top frequency 3%. Across 120 crystals, r²SCAN's static permittivity was typically 4% off below 20, and 21% above. Our DFT code gives the electrons' response and force constants. A repeat uses VASP. Our own scripts take slopes where runs give only forces or Berry phases, impose symmetry and sum rules, find the modes, and apply Gonze and Lee's formulas."}, "notes": ["Our DFT code calculated the response to a field and the vibrations at Γ by perturbation theory in HSE06+D3, for the relaxed crystal."], "values": {"electronic_permittivity": 5.11, "static_permittivity": 16.4, "refractive_index": 2.262, "birefringence": 0, "lowest_optical_vibration_at_Γ_in_cm⁻¹": 274, "highest_vibration_at_Γ_without_the_longitudinal_shift_in_cm⁻¹": 274, "highest_vibration_at_Γ_with_the_longitudinal_shift_in_cm⁻¹": 490}, "structure": {"cell": {"a": 4.66}, "sites": [["Cd", "4a", 0, 0, 0], ["O", "4b", 0.5, 0.5, 0.5]], "relaxed_in": "HSE06+D3", "starting_structure": "a measured one from the Crystallography Open Database"}, "notes_on_the_results": {"notes": ["Electronic permittivity ε∞, with the ions held: 5.11. Well below the gap and above the vibrations, the mean gives a refractive index of 2.262.", "Born charges in e, as means over directions: Cd +2.47, O −2.47.", "Static permittivity, with the ions free and the cell held: 16.4. The ions' part comes from the vibration at 274 cm⁻¹, whose kinetic energy is 88% O and 12% Cd.", "Optical vibrations at Γ, without the longitudinal shift, in cm⁻¹: 274* (×3). Those marked * are infrared-active. With the field that a long polar wave brings, the highest frequency in any direction is 490 cm⁻¹."]}, "run_times": {"this_calculation": ["Our DFT code, HSE06+D3 DFPT Γ-point phonons with their ground state (2 atoms, 8×8×8 k-mesh): 17 s on 16 vCPUs (Intel Xeon).", "Our DFT code, HSE06 single point (2 atoms, 6×6×6 k-mesh): 7 s on 16 vCPUs (Intel Xeon).", "Our DFT code, HSE06 DFPT permittivity and Born charges with their ground state (2 atoms, 6×6×6 k-mesh, 6×6×6 k-mesh for the field's response in a reduced basis, 4×4×4 k-mesh for the exact exchange in that response): 18 s on 16 vCPUs (Intel Xeon).", "Together these used 11 vCPU-minutes."]}}